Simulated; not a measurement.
{"formula": "Cs2TbYS4", "space_group": "P-3m1", "property": "band gap", "method": {"name": "HSE06, without phonons or spin–orbit coupling", "program": "our DFT code", "known_error": "In our tests on six semiconductors with 4f electrons in the core, HSE06's gap was narrower than the measured one, mostly an edge of absorption, by 0.35 eV on average and by up to 0.6."}, "notes": ["Real 4f levels can lie within the gap, and absorb light below it.", "The remaining notes are on the crystal's structure and ground state.", "Tb is calculated as trivalent, with its 4f electrons held in the core, so their moment and levels are left out. Its PAW file is pslibrary's, regenerated with an added f projector that was set by agreement with VASP."], "values": {"band_gap_eV": 3.09, "gap_type": "indirect", "valence_top_at": "Γ", "conduction_bottom_at": "M", "least_direct_gap_eV": 3.75, "least_direct_gap_at": "M"}, "structure": {"cell": {"a": 4.066, "c": 16.018}, "sites": [["Cs", "2d", "1/3", "2/3", 0.2503], ["Tb", "1a", 0, 0, 0], ["Y", "1b", 0, 0, 0.5], ["S", "2d", "1/3", "2/3", 0.5916], ["S", "2d", "1/3", "2/3", 0.9078]], "relaxed_in": "r²SCAN+rVV10", "starting_structure": "a calculated one from the Open Quantum Materials Database"}, "ground_state": {"method": "r²SCAN+rVV10", "program": "our DFT code", "energy_above_hull_meV_per_atom": 0, "band_gap_eV": 2.5, "magnetic_order_without_4f_moments": "none"}, "run_times": {"this_property": ["Our DFT code, HSE06 single point (8 atoms, 72 k-points): 30 s on 16 vCPUs (Intel Xeon)."]}}